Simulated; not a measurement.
{"formula": "Ti2GeSi3", "space_group": "Pmmn", "property": "pair of antisites", "of": {"defect": "Ge and Si on each other's sites", "charge": 0}, "method": {"name": "r²SCAN supercell, relaxed in a fixed cell", "program": "dft", "known_error": "It wasn't checked against measurement; in seven tests a larger cell changed it by up to 0.34 eV, and may change it by more where the two atoms aren't neighbours or leave their sites."}, "notes": ["Two nearby atoms of unlike elements, from among Ge, Si and Ti, were exchanged in a supercell of 96 atoms that repeats every 10.1 Å, and all atoms were relaxed in the fixed cell.", "An element's sites are numbered in the order in which the structure lists them."], "structure": {"origin_choice": 2, "cell": {"a": 3.553, "b": 3.582, "c": 13.816}, "sites": [["Ti", "2a", 0.25, 0.25, 0.1443], ["Ti", "2b", 0.25, 0.75, 0.3567], ["Ge", "2a", 0.25, 0.25, 0.8074], ["Si", "2a", 0.25, 0.25, 0.4999], ["Si", "2b", 0.25, 0.75, 0], ["Si", "2b", 0.25, 0.75, 0.6856]], "relaxed_in": "r²SCAN", "starting_structure": "an ordered model of a disordered alloy, made by putting other elements into a structure from the Materials Project or the Crystallography Open Database and relaxing it with the learned potential PET-OMat"}, "values": {"energy_to_exchange_two_nearby_atoms_eV": -0.02}, "ground_state": {"method": "r²SCAN", "program": "dft", "energy_above_hull_meV_per_atom": 38, "magnetic_order": "none"}, "notes_on_the_results": {"notes": ["The cheapest pair is Ge–Si3 (2.46 Å), whose exchange takes −0.02 eV. Since that is below zero, the crystal is lower with some atoms exchanged than in this order.", "The mean distance to the atoms that were nearest to each site goes from 2.56 to 2.54 Å with Si on Ge's site (4 Ti, 1 Si and 1 Ge, which end at 2.40 to 2.60 Å) and from 2.55 to 2.57 Å with Ge on Si3's site (4 Ti, 1 Si and 1 Ge, which end at 2.46 to 2.62 Å).", "A learned potential (PET-OMat) gave DFT its first guesses, and found no other low minimum by pushing the atoms around this pair, leaving aside any in which it goes back. Also relaxed: Ge–Si2 (3.20 Å), 0.06 eV higher; Ge–Si1 (4.25 Å), 0.09 eV higher. Further pairs were relaxed only with that potential, which puts Si3–Ti2 (2.59 Å), Ge–Ti1 (2.61 Å), Si1–Ti2 (2.66 Å) and 8 more higher, though it can misrank them."]}, "run_times": {"this_property": ["The learned potential PET-OMat, relaxations of a supercell with an antisite pair (96 atoms, 14 defect positions): 35 s on 16 vCPUs (AMD EPYC).", "r²SCAN relaxation in a fixed cell, 4 runs (96 atoms, 16 k-points, 4 steps): 63 to 81 s each on 16 vCPUs (AMD EPYC), summing to 5.0 min.", "r²SCAN single point, 10 runs: from 12 s (12 atoms, 864 k-points) to 3.6 min (96 atoms, 108 k-points) on 16 vCPUs (AMD EPYC), summing to 21 min.", "r²SCAN single point (12 atoms, 128 k-points): 12 s on 4 vCPUs (AMD EPYC).", "Together these used 7.2 vCPU-hours.", "Its runs, timed or not, include those on the perfect crystal."]}}